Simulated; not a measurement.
{"formula": "RbBa2Cr2Cl11", "space_group": "I4/mmm", "property": "electric field gradients and quadrupole couplings", "method": {"name": "r²SCAN+U+rVV10 (U = 1 eV on Cr)", "program": "dft", "known_error": "In our tests on 74 crystals, none a known magnet or with a U, 83 quadrupole couplings lay typically 10% from the measured ones, but small ones can be far off, and in four salts with nearly degenerate d orbitals Fe's Mössbauer splittings were mostly 1.6 to 3 times too large."}, "notes": ["The gradients are for atoms at rest. Vzz is the tensor's principal value of largest size. A coupling is the size of eQVzz/h, for the isotope's tabulated quadrupole moment Q (Stone, IAEA, INDC(NDS)-0833, 2021). A site's number counts its element's sites in the structure's order.", "The gradients are those of the magnetic state, whose order, uneven filling of the orbitals or slight distortion can give a site a gradient or an asymmetry that the structure's symmetry forbids. Where it makes a site's atoms differ, the largest is given. An NQR line leaves out the hyperfine field of that order, which would split it.", "The remaining notes are on the crystal's structure and ground state.", "In our tests on five chlorides and bromides, the gap in r²SCAN with a U was up to 1.5 eV too narrow.", "r²SCAN+U+rVV10 can choose the wrong magnetic order, or give one to a crystal that really has none."], "values": {"sites": {"Rb": {"Vzz_1e21_V_per_m2": -1.06, "asymmetry": 0.0, "isotope": "87Rb", "quadrupole_coupling_size_MHz": 3.43, "highest_NQR_line_MHz": 1.72}, "Ba": {"Vzz_1e21_V_per_m2": -2.93, "asymmetry": 0.0, "isotope": "137Ba", "quadrupole_coupling_size_MHz": 16.7, "highest_NQR_line_MHz": 8.36}, "Cr": {"Vzz_1e21_V_per_m2": 1.63, "asymmetry": 0.0, "isotope": "53Cr", "quadrupole_coupling_size_MHz": 5.9, "highest_NQR_line_MHz": 2.95}, "Cl1": {"Vzz_1e21_V_per_m2": 18.5, "asymmetry": 0.0, "Vzz_axis": "along c (towards a neighbouring Cr)", "isotope": "35Cl", "quadrupole_coupling_size_MHz": 36.5, "highest_NQR_line_MHz": 18.3}, "Cl2": {"Vzz_1e21_V_per_m2": 9.31, "asymmetry": 0.0, "Vzz_axis": "along c (towards a neighbouring Cr)", "isotope": "35Cl", "quadrupole_coupling_size_MHz": 18.4, "highest_NQR_line_MHz": 9.2}, "Cl3": {"Vzz_1e21_V_per_m2": 9.93, "asymmetry": 0.07, "Vzz_axis": "at right angles to c (towards a neighbouring Cr)", "isotope": "35Cl", "quadrupole_coupling_size_MHz": 19.6, "highest_NQR_line_MHz": 9.82}}}, "structure": {"cell": {"a": 6.886, "c": 18.611}, "sites": [["Rb", "2a", 0, 0, 0], ["Ba", "4d", 0, 0.5, 0.25], ["Cr", "4e", 0, 0, 0.3738], ["Cl", "2b", 0, 0, 0.5], ["Cl", "4e", 0, 0, 0.2491], ["Cl", "16m", 0.2409, 0.2409, 0.3695]], "relaxed_in": "r²SCAN+U+rVV10 (U = 1 eV on Cr)", "starting_structure": "a calculated one, made by putting other elements into a structure from the Materials Project or the Crystallography Open Database and relaxing it with the learned potential PET-OMat"}, "ground_state": {"method": "r²SCAN+U+rVV10", "program": "dft", "energy_above_hull_meV_per_atom": 23, "magnetic_order": "antiferromagnetic"}, "notes_on_the_results": {"notes": ["By Löwdin's projections, Cl1's p orbital along the axis of Vzz holds 1.65 electrons, and the two across it 1.94 each on average; Cl2's p orbital along the axis of Vzz holds 1.71 electrons, and the two across it 1.86 each on average; Cl3's p orbital along the axis of Vzz holds 1.72 electrons, and the two across it 1.88 each on average. These counts move charge from anions to cations, so they compare only between sites with like neighbours, and to about 0.03 electron. In our tests such counts followed large changes of a gradient, but not always those of about 10%."]}, "run_times": {"this_property": ["r²SCAN+U+rVV10 single point with electric field gradients (16 atoms, 100 k-points, spin-polarised): 67 s on 16 vCPUs (Intel Xeon).", "r²SCAN+U+rVV10 single point (16 atoms, 100 k-points, spin-polarised): 63 s on 16 vCPUs (Intel Xeon).", "Together these used 35 vCPU-minutes."]}}